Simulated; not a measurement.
{"formula": "NbSbO4", "space_group": "Pnna", "property": "band gap", "method": {"name": "HSE06, without phonons or spin–orbit coupling, but for the values that name the coupling", "program": "dft", "known_error": "In our tests on 25 oxides of early transition metals to which it gave 2 to 4 eV, HSE06 missed the measured gap, mostly an edge of absorption, by 0.4 eV on average, and was usually too wide."}, "notes": ["HSE06's band edges were sought on its k-mesh, at points where the ground state's bands lie at or near their edges, and where its own levels pointed to a narrower gap. So a place that symmetry doesn't fix is usually taken from those bands, and is only rough.", "The change that spin–orbit coupling makes to the gap is from HSE06 made self-consistent with it.", "Coordinates of k are in the reciprocal axes of the conventional cell."], "structure": {"cell": {"a": 5.585, "b": 11.889, "c": 4.994}, "sites": [["Nb", "4d", 0.1358, 0.25, 0.25], ["Sb", "4c", 0.25, 0, 0.6929], ["O", "8e", 0.0792, 0.0949, 0.4175], ["O", "8e", 0.1537, 0.6991, 0.5078]], "relaxed_in": "r²SCAN", "starting_structure": "a calculated one from the Materials Project"}, "values": {"band_gap_eV": 3.56, "gap_type": "indirect", "valence_top_at": "Γ", "conduction_bottom_at": "near k = (0.5, 0.17, 0.5)", "least_direct_gap_eV": 3.74, "least_direct_gap_at": "Γ", "band_gap_with_spin_orbit_eV": 3.55, "least_direct_gap_with_spin_orbit_eV": 3.73}, "measured": ["Measured on SbNbO4 (Pna21): band gap 3.12 eV (powder).", "Measured on NbSbO4 (Pna21): band gap 3.1 eV (powder, diffuse reflectance).", "Measured on SbNbO4 (Pna21): band gap 3.1 eV (powder)."], "ground_state": {"method": "r²SCAN", "program": "dft", "energy_above_hull_meV_per_atom": 0, "band_gap_eV": 2.82, "band_gap_with_spin_orbit_eV": 2.81, "magnetic_order": "none"}, "run_times": {"this_property": ["HSE06 single point with band energies, 2 runs (24 atoms): 28 s (18 k-points, bands at 2 k-points) and 36 s (24 k-points, bands at 6 k-points) on 16 vCPUs (AMD EPYC).", "HSE06+SOC single point with band energies (24 atoms, 18 k-points, bands at 2 k-points): 2.4 min on 32 vCPUs (AMD EPYC).", "Together these used 93 vCPU-minutes."]}}